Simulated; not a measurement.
{"series": "O₂ molecules in amorphous In–Ga–Zn oxides in which Zn is 1/2 of the cations", "what_changes": "how much of the rest is Ga, in place of In, and the rate of cooling where the members' names differ in it", "about": "These values are gathered from the members' own records, and the series may have further members that aren't given here. A pair of members is compared in the methods that have both. The methods disagree on it if two put it in opposite orders, each by more than any stated margin, and it's otherwise too close to tell if one is within that margin. Signs are counted likewise. A percentage is null where the mean size is within the margin. Agreement between methods doesn't show that they're right.", "quantities": [{"quantity": "the mean over sites of the level (0/−2) from the conduction edge, in eV", "methods_and_checks": ["Plane-wave PAW DFT in our DFT code, in periodic amorphous cells of about 72 metal atoms that a learned potential quenched and r²SCAN relaxed. r²SCAN found the structures, and the hybrids are single points there. DD-PBE0 has 1/ε∞ of exact exchange, and HISS is a double range-separated hybrid. Each site is an O that was chosen beside its cell's widest void. \"HSE06, relaxed\" is no single point, but has each structure converged again in HSE06. At each charge DFT relaxed starting structures about the site. Where a first round of those gave a form of the wanted sort, with an even number of electrons, a learned potential proposed more. The lowest form of that sort was taken, which needn't be the lowest in the cell. Where hops were searched, it then settled, step by step, into any lower minimum that it reaches with its charge kept, either over less than 0.2 eV or, if that minimum is no hop away, by a way no higher than its lowest hop. The film wasn't annealed about it. The two added O stay bonded: as a molecule at 0, a superoxide at −1 and a peroxide at −2. Unlike other even forms, the molecule was relaxed with spin, as a triplet, and has to keep at least 1.4 of its spin of 2 on its own atoms. Two separate added O may lie lower, and so may the charge −4, as two oxide ions. The first starts lay within about 3.5 Å of the chosen O, and were followed wherever they relaxed to. No dispersion correction was added, which would lower a molecule's energy in the film. Its turning and rattling are treated as harmonic vibrations, which is crude in a wide void. A formation energy has the Fermi level at the same method's conduction edge, counts O from ½O₂ at rest, and has Kumagai and Oba's correction for a charge's images. A level (q/q′) is the Fermi level at which those charges' lowest forms tie. Unless they say otherwise, levels are counted from the same method's conduction edge in the perfect cell, with its atoms at rest, so a positive one is in the band. The valence edge is that cell's highest filled level, and a level under it means that the holes would rather be in the band. Two charges' forms may lie at different places, and what is calculated from both then includes the energy of that move. A site that has no such form, as one that traps nothing, has no value. Two sites that lead to one form count once. The methods share their sites, so they can agree on a difference that is only the sites' scatter. At 30 sites of ten such defects in three compositions, r²SCAN's search was repeated with up to twice the starts and other random shakes. Of their 55 forms, 51 kept their energy within 0.05 eV. The other four differed by 0.3 to 0.5 eV (20 to 35% of r²SCAN's mean gap), two each way, so a search can miss a lower form. In cells four times as large, relaxed again in r²SCAN at the lower cutoff and with no new search, 55 formation energies moved by 0.13 eV, and 39 levels by 0.12 (root mean squares; both about 9% of that gap). Those of charged added O, of two holes and of two trapped electrons moved by up to 0.5. At the same structures, 16 r²SCAN levels differed in VASP by 0.04 eV, and 47 formation energies by 0.08 (root mean squares; 3 and 6% of that gap). From each method's conduction edge, 27 two-electron levels of added O, and of N, F or Cl in an O's place, lay on average 0.60 eV higher in r²SCAN than in the RPA with G₀W₀'s edge, and 0.42 higher in HSE06 (20 and 14% of G₀W₀'s gap). DD-PBE0's and HISS's differed from the RPA's by 2 and 4% of it (root mean squares). No energy or level of this defect in an amorphous film was compared with a measurement, so those and their trends with composition are unchecked. We found no sound measured energy of a peroxide of In, Ga or Zn. In crystals, the enthalpies of making Li₂O₂, SrO₂ and BaO₂ from their metals' oxides and O₂ were compared with measured ones, at 298 K and with r²SCAN's harmonic modes. HSE06's were too high by 0.29 eV for each added O (a root mean square; 49% of their size), which misses our bar of 0.2 eV, DD-PBE0's by 49%, HISS's by 41% and r²SCAN's by 27%. HSE06's changes between metals were off by 17% of the measured changes, within our bar of 50%. HSE06's gap of amorphous InGaZnO₄ is 21% under measured ones, and DD-PBE0's and HISS's are 8 to 9% over."], "members": [{"member": "In:Ga:Zn = 1:0:1, cooled at 10 K/ps", "note": "Over 7 of 7 sites, with a standard error of about 0.07. Hops were searched at 7 sites, which lets a form settle lower.", "r²SCAN": -0.16, "HSE06": -0.39, "DD-PBE0": -0.69, "HISS": -0.86, "HSE06, relaxed": -0.42}, {"member": "In:Ga:Zn = 5:1:6, cooled at 10 K/ps", "note": "Over 7 of 7 sites, with a standard error of about 0.07. Hops were searched at 7 sites, which lets a form settle lower.", "r²SCAN": -0.24, "HSE06": -0.48, "DD-PBE0": -0.81, "HISS": -0.96}, {"member": "In:Ga:Zn = 2:1:3, cooled at 10 K/ps", "note": "Over 7 of 7 sites, with a standard error of about 0.10. Hops were searched at 7 sites, which lets a form settle lower.", "r²SCAN": -0.39, "HSE06": -0.67, "DD-PBE0": -1.02, "HISS": -1.16, "HSE06, relaxed": -0.68}, {"member": "In:Ga:Zn = 1:1:2, cooled at 30 K/ps", "note": "Over 8 of 8 sites, with a standard error of about 0.08. Hops were searched at 8 sites, which lets a form settle lower.", "r²SCAN": -0.38, "HSE06": -0.58, "DD-PBE0": -1.0, "HISS": -0.99, "HSE06, relaxed": -0.61}, {"member": "In:Ga:Zn = 0:1:1, cooled at 10 K/ps", "note": "Over 8 of 8 sites, with a standard error of about 0.05. Hops were searched at 8 sites, which lets a form settle lower.", "r²SCAN": -0.68, "HSE06": -0.95, "DD-PBE0": -1.47, "HISS": -1.36, "HSE06, relaxed": -0.97}], "agreement": {"margin": 0.14, "all methods": {"on_each_member's_sign": {"agree": 5, "disagree": 0}, "on_each_pair's_order": {"agree": 6, "disagree": 0, "too_close_to_tell": 4}}, "HSE06 against r²SCAN": {"on_each_member's_sign": {"agree": 5, "disagree": 0}, "on_each_pair's_order": {"agree": 7, "disagree": 0, "too_close_to_tell": 3}, "mean_difference": -0.244, "mean_absolute_difference_as_percent_of_the_mean_size": 65.9, "mean_absolute_difference_in_changes_between_members_as_percent_of_their_mean_size": 16.8}, "DD-PBE0 against r²SCAN": {"on_each_member's_sign": {"agree": 5, "disagree": 0}, "on_each_pair's_order": {"agree": 7, "disagree": 0, "too_close_to_tell": 3}, "mean_difference": -0.628, "mean_absolute_difference_as_percent_of_the_mean_size": 169.7, "mean_absolute_difference_in_changes_between_members_as_percent_of_their_mean_size": 48.7}, "HISS against r²SCAN": {"on_each_member's_sign": {"agree": 5, "disagree": 0}, "on_each_pair's_order": {"agree": 6, "disagree": 0, "too_close_to_tell": 4}, "mean_difference": -0.696, "mean_absolute_difference_as_percent_of_the_mean_size": 188.1, "mean_absolute_difference_in_changes_between_members_as_percent_of_their_mean_size": 30.3}, "HSE06, relaxed against r²SCAN": {"on_each_member's_sign": {"agree": 4, "disagree": 0}, "on_each_pair's_order": {"agree": 5, "disagree": 0, "too_close_to_tell": 1}, "mean_difference": -0.267, "mean_absolute_difference_as_percent_of_the_mean_size": 66.5, "mean_absolute_difference_in_changes_between_members_as_percent_of_their_mean_size": 13.4}}}, {"quantity": "the mean over sites of the level (0/−1) from the conduction edge, in eV", "methods_and_checks": ["Plane-wave PAW DFT in our DFT code, in periodic amorphous cells of about 72 metal atoms that a learned potential quenched and r²SCAN relaxed. r²SCAN found the structures, and the hybrids are single points there. DD-PBE0 has 1/ε∞ of exact exchange, and HISS is a double range-separated hybrid. Each site is an O that was chosen beside its cell's widest void. \"HSE06, relaxed\" is no single point, but has each structure converged again in HSE06. At each charge DFT relaxed starting structures about the site. Where a first round of those gave a form of the wanted sort, with an even number of electrons, a learned potential proposed more. The lowest form of that sort was taken, which needn't be the lowest in the cell. Where hops were searched, it then settled, step by step, into any lower minimum that it reaches with its charge kept, either over less than 0.2 eV or, if that minimum is no hop away, by a way no higher than its lowest hop. The film wasn't annealed about it. The two added O stay bonded: as a molecule at 0, a superoxide at −1 and a peroxide at −2. Unlike other even forms, the molecule was relaxed with spin, as a triplet, and has to keep at least 1.4 of its spin of 2 on its own atoms. Two separate added O may lie lower, and so may the charge −4, as two oxide ions. The first starts lay within about 3.5 Å of the chosen O, and were followed wherever they relaxed to. No dispersion correction was added, which would lower a molecule's energy in the film. Its turning and rattling are treated as harmonic vibrations, which is crude in a wide void. A formation energy has the Fermi level at the same method's conduction edge, counts O from ½O₂ at rest, and has Kumagai and Oba's correction for a charge's images. A level (q/q′) is the Fermi level at which those charges' lowest forms tie. Unless they say otherwise, levels are counted from the same method's conduction edge in the perfect cell, with its atoms at rest, so a positive one is in the band. The valence edge is that cell's highest filled level, and a level under it means that the holes would rather be in the band. Two charges' forms may lie at different places, and what is calculated from both then includes the energy of that move. A site that has no such form, as one that traps nothing, has no value. Two sites that lead to one form count once. The methods share their sites, so they can agree on a difference that is only the sites' scatter. At 30 sites of ten such defects in three compositions, r²SCAN's search was repeated with up to twice the starts and other random shakes. Of their 55 forms, 51 kept their energy within 0.05 eV. The other four differed by 0.3 to 0.5 eV (20 to 35% of r²SCAN's mean gap), two each way, so a search can miss a lower form. In cells four times as large, relaxed again in r²SCAN at the lower cutoff and with no new search, 55 formation energies moved by 0.13 eV, and 39 levels by 0.12 (root mean squares; both about 9% of that gap). Those of charged added O, of two holes and of two trapped electrons moved by up to 0.5. At the same structures, 16 r²SCAN levels differed in VASP by 0.04 eV, and 47 formation energies by 0.08 (root mean squares; 3 and 6% of that gap). From each method's conduction edge, 27 two-electron levels of added O, and of N, F or Cl in an O's place, lay on average 0.60 eV higher in r²SCAN than in the RPA with G₀W₀'s edge, and 0.42 higher in HSE06 (20 and 14% of G₀W₀'s gap). DD-PBE0's and HISS's differed from the RPA's by 2 and 4% of it (root mean squares). No energy or level of this defect in an amorphous film was compared with a measurement, so those and their trends with composition are unchecked. We found no sound measured energy of a peroxide of In, Ga or Zn. In crystals, the enthalpies of making Li₂O₂, SrO₂ and BaO₂ from their metals' oxides and O₂ were compared with measured ones, at 298 K and with r²SCAN's harmonic modes. HSE06's were too high by 0.29 eV for each added O (a root mean square; 49% of their size), which misses our bar of 0.2 eV, DD-PBE0's by 49%, HISS's by 41% and r²SCAN's by 27%. HSE06's changes between metals were off by 17% of the measured changes, within our bar of 50%. HSE06's gap of amorphous InGaZnO₄ is 21% under measured ones, and DD-PBE0's and HISS's are 8 to 9% over."], "members": [{"member": "In:Ga:Zn = 1:0:1, cooled at 10 K/ps", "note": "Over 6 of 7 sites, with a standard error of about 0.12. Hops were searched at 7 sites, which lets a form settle lower.", "r²SCAN": -0.22, "HSE06": -0.5, "DD-PBE0": -0.8, "HISS": -0.99, "HSE06, relaxed": -0.51}, {"member": "In:Ga:Zn = 5:1:6, cooled at 10 K/ps", "note": "Over 6 of 7 sites, with a standard error of about 0.02. Hops were searched at 7 sites, which lets a form settle lower.", "r²SCAN": -0.4, "HSE06": -0.69, "DD-PBE0": -1.03, "HISS": -1.19, "HSE06, relaxed": -0.7}, {"member": "In:Ga:Zn = 2:1:3, cooled at 10 K/ps", "note": "Over 7 of 7 sites, with a standard error of about 0.11. Hops were searched at 7 sites, which lets a form settle lower.", "r²SCAN": -0.38, "HSE06": -0.72, "DD-PBE0": -1.08, "HISS": -1.25}, {"member": "In:Ga:Zn = 1:1:2, cooled at 30 K/ps", "note": "Over 8 of 8 sites, with a standard error of about 0.08. Hops were searched at 8 sites, which lets a form settle lower.", "r²SCAN": -0.4, "HSE06": -0.62, "DD-PBE0": -1.03, "HISS": -0.99, "HSE06, relaxed": -0.65}, {"member": "In:Ga:Zn = 0:1:1, cooled at 10 K/ps", "note": "Over 8 of 8 sites, with a standard error of about 0.09. Hops were searched at 8 sites, which lets a form settle lower.", "r²SCAN": -0.71, "HSE06": -0.98, "DD-PBE0": -1.5, "HISS": -1.4, "HSE06, relaxed": -1.0}], "agreement": {"margin": 0.17, "all methods": {"on_each_member's_sign": {"agree": 5, "disagree": 0}, "on_each_pair's_order": {"agree": 4, "disagree": 0, "too_close_to_tell": 6}}, "HSE06 against r²SCAN": {"on_each_member's_sign": {"agree": 5, "disagree": 0}, "on_each_pair's_order": {"agree": 5, "disagree": 0, "too_close_to_tell": 5}, "mean_difference": -0.28, "mean_absolute_difference_as_percent_of_the_mean_size": 66.4, "mean_absolute_difference_in_changes_between_members_as_percent_of_their_mean_size": 26.0}, "DD-PBE0 against r²SCAN": {"on_each_member's_sign": {"agree": 5, "disagree": 0}, "on_each_pair's_order": {"agree": 6, "disagree": 0, "too_close_to_tell": 4}, "mean_difference": -0.666, "mean_absolute_difference_as_percent_of_the_mean_size": 157.8, "mean_absolute_difference_in_changes_between_members_as_percent_of_their_mean_size": 49.0}, "HISS against r²SCAN": {"on_each_member's_sign": {"agree": 5, "disagree": 0}, "on_each_pair's_order": {"agree": 4, "disagree": 0, "too_close_to_tell": 6}, "mean_difference": -0.742, "mean_absolute_difference_as_percent_of_the_mean_size": 175.8, "mean_absolute_difference_in_changes_between_members_as_percent_of_their_mean_size": 66.0}, "HSE06, relaxed against r²SCAN": {"on_each_member's_sign": {"agree": 4, "disagree": 0}, "on_each_pair's_order": {"agree": 4, "disagree": 0, "too_close_to_tell": 2}, "mean_difference": -0.282, "mean_absolute_difference_as_percent_of_the_mean_size": 65.3, "mean_absolute_difference_in_changes_between_members_as_percent_of_their_mean_size": 10.2}}}, {"quantity": "the mean over sites of the level (−1/−2) from the conduction edge, in eV", "methods_and_checks": ["Plane-wave PAW DFT in our DFT code, in periodic amorphous cells of about 72 metal atoms that a learned potential quenched and r²SCAN relaxed. r²SCAN found the structures, and the hybrids are single points there. DD-PBE0 has 1/ε∞ of exact exchange, and HISS is a double range-separated hybrid. Each site is an O that was chosen beside its cell's widest void. \"HSE06, relaxed\" is no single point, but has each structure converged again in HSE06. At each charge DFT relaxed starting structures about the site. Where a first round of those gave a form of the wanted sort, with an even number of electrons, a learned potential proposed more. The lowest form of that sort was taken, which needn't be the lowest in the cell. Where hops were searched, it then settled, step by step, into any lower minimum that it reaches with its charge kept, either over less than 0.2 eV or, if that minimum is no hop away, by a way no higher than its lowest hop. The film wasn't annealed about it. The two added O stay bonded: as a molecule at 0, a superoxide at −1 and a peroxide at −2. Unlike other even forms, the molecule was relaxed with spin, as a triplet, and has to keep at least 1.4 of its spin of 2 on its own atoms. Two separate added O may lie lower, and so may the charge −4, as two oxide ions. The first starts lay within about 3.5 Å of the chosen O, and were followed wherever they relaxed to. No dispersion correction was added, which would lower a molecule's energy in the film. Its turning and rattling are treated as harmonic vibrations, which is crude in a wide void. A formation energy has the Fermi level at the same method's conduction edge, counts O from ½O₂ at rest, and has Kumagai and Oba's correction for a charge's images. A level (q/q′) is the Fermi level at which those charges' lowest forms tie. Unless they say otherwise, levels are counted from the same method's conduction edge in the perfect cell, with its atoms at rest, so a positive one is in the band. The valence edge is that cell's highest filled level, and a level under it means that the holes would rather be in the band. Two charges' forms may lie at different places, and what is calculated from both then includes the energy of that move. A site that has no such form, as one that traps nothing, has no value. Two sites that lead to one form count once. The methods share their sites, so they can agree on a difference that is only the sites' scatter. At 30 sites of ten such defects in three compositions, r²SCAN's search was repeated with up to twice the starts and other random shakes. Of their 55 forms, 51 kept their energy within 0.05 eV. The other four differed by 0.3 to 0.5 eV (20 to 35% of r²SCAN's mean gap), two each way, so a search can miss a lower form. In cells four times as large, relaxed again in r²SCAN at the lower cutoff and with no new search, 55 formation energies moved by 0.13 eV, and 39 levels by 0.12 (root mean squares; both about 9% of that gap). Those of charged added O, of two holes and of two trapped electrons moved by up to 0.5. At the same structures, 16 r²SCAN levels differed in VASP by 0.04 eV, and 47 formation energies by 0.08 (root mean squares; 3 and 6% of that gap). From each method's conduction edge, 27 two-electron levels of added O, and of N, F or Cl in an O's place, lay on average 0.60 eV higher in r²SCAN than in the RPA with G₀W₀'s edge, and 0.42 higher in HSE06 (20 and 14% of G₀W₀'s gap). DD-PBE0's and HISS's differed from the RPA's by 2 and 4% of it (root mean squares). No energy or level of this defect in an amorphous film was compared with a measurement, so those and their trends with composition are unchecked. We found no sound measured energy of a peroxide of In, Ga or Zn. In crystals, the enthalpies of making Li₂O₂, SrO₂ and BaO₂ from their metals' oxides and O₂ were compared with measured ones, at 298 K and with r²SCAN's harmonic modes. HSE06's were too high by 0.29 eV for each added O (a root mean square; 49% of their size), which misses our bar of 0.2 eV, DD-PBE0's by 49%, HISS's by 41% and r²SCAN's by 27%. HSE06's changes between metals were off by 17% of the measured changes, within our bar of 50%. HSE06's gap of amorphous InGaZnO₄ is 21% under measured ones, and DD-PBE0's and HISS's are 8 to 9% over."], "members": [{"member": "In:Ga:Zn = 1:0:1, cooled at 10 K/ps", "note": "Over 6 of 7 sites, with a standard error of about 0.13. Hops were searched at 7 sites, which lets a form settle lower.", "r²SCAN": -0.08, "HSE06": -0.28, "DD-PBE0": -0.57, "HISS": -0.74, "HSE06, relaxed": -0.32}, {"member": "In:Ga:Zn = 5:1:6, cooled at 10 K/ps", "note": "Over 7 of 7 sites, with a standard error of about 0.13. Hops were searched at 7 sites, which lets a form settle lower.", "r²SCAN": -0.09, "HSE06": -0.27, "DD-PBE0": -0.6, "HISS": -0.71}, {"member": "In:Ga:Zn = 2:1:3, cooled at 10 K/ps", "note": "Over 7 of 7 sites, with a standard error of about 0.13. Hops were searched at 7 sites, which lets a form settle lower.", "r²SCAN": -0.4, "HSE06": -0.61, "DD-PBE0": -0.95, "HISS": -1.07}, {"member": "In:Ga:Zn = 1:1:2, cooled at 30 K/ps", "note": "Over 8 of 8 sites, with a standard error of about 0.14. Hops were searched at 8 sites, which lets a form settle lower.", "r²SCAN": -0.36, "HSE06": -0.55, "DD-PBE0": -0.97, "HISS": -0.98, "HSE06, relaxed": -0.58}, {"member": "In:Ga:Zn = 0:1:1, cooled at 10 K/ps", "note": "Over 8 of 8 sites, with a standard error of about 0.11. Hops were searched at 8 sites, which lets a form settle lower.", "r²SCAN": -0.66, "HSE06": -0.92, "DD-PBE0": -1.44, "HISS": -1.33, "HSE06, relaxed": -0.93}], "agreement": {"margin": 0.19, "all methods": {"on_each_member's_sign": {"agree": 3, "disagree": 0, "too_close_to_tell": 2}, "on_each_pair's_order": {"agree": 8, "disagree": 0, "too_close_to_tell": 2}}, "HSE06 against r²SCAN": {"on_each_member's_sign": {"agree": 3, "disagree": 0, "too_close_to_tell": 2}, "on_each_pair's_order": {"agree": 8, "disagree": 0, "too_close_to_tell": 2}, "mean_difference": -0.208, "mean_absolute_difference_as_percent_of_the_mean_size": 65.4, "mean_absolute_difference_in_changes_between_members_as_percent_of_their_mean_size": 12.2}, "DD-PBE0 against r²SCAN": {"on_each_member's_sign": {"agree": 3, "disagree": 0, "too_close_to_tell": 2}, "on_each_pair's_order": {"agree": 8, "disagree": 0, "too_close_to_tell": 2}, "mean_difference": -0.588, "mean_absolute_difference_as_percent_of_the_mean_size": 184.9, "mean_absolute_difference_in_changes_between_members_as_percent_of_their_mean_size": 46.3}, "HISS against r²SCAN": {"on_each_member's_sign": {"agree": 3, "disagree": 0, "too_close_to_tell": 2}, "on_each_pair's_order": {"agree": 8, "disagree": 0, "too_close_to_tell": 2}, "mean_difference": -0.648, "mean_absolute_difference_as_percent_of_the_mean_size": 203.8, "mean_absolute_difference_in_changes_between_members_as_percent_of_their_mean_size": 10.2}, "HSE06, relaxed against r²SCAN": {"on_each_member's_sign": {"agree": 2, "disagree": 0, "too_close_to_tell": 1}, "on_each_pair's_order": {"agree": 3, "disagree": 0}, "mean_difference": -0.243, "mean_absolute_difference_as_percent_of_the_mean_size": 66.4, "mean_absolute_difference_in_changes_between_members_as_percent_of_their_mean_size": 8.6}}}, {"quantity": "the mean over sites of the correlation energy U, which is the second electron's level less the first's, in eV", "methods_and_checks": ["Plane-wave PAW DFT in our DFT code, in periodic amorphous cells of about 72 metal atoms that a learned potential quenched and r²SCAN relaxed. r²SCAN found the structures, and the hybrids are single points there. DD-PBE0 has 1/ε∞ of exact exchange, and HISS is a double range-separated hybrid. Each site is an O that was chosen beside its cell's widest void. \"HSE06, relaxed\" is no single point, but has each structure converged again in HSE06. At each charge DFT relaxed starting structures about the site. Where a first round of those gave a form of the wanted sort, with an even number of electrons, a learned potential proposed more. The lowest form of that sort was taken, which needn't be the lowest in the cell. Where hops were searched, it then settled, step by step, into any lower minimum that it reaches with its charge kept, either over less than 0.2 eV or, if that minimum is no hop away, by a way no higher than its lowest hop. The film wasn't annealed about it. The two added O stay bonded: as a molecule at 0, a superoxide at −1 and a peroxide at −2. Unlike other even forms, the molecule was relaxed with spin, as a triplet, and has to keep at least 1.4 of its spin of 2 on its own atoms. Two separate added O may lie lower, and so may the charge −4, as two oxide ions. The first starts lay within about 3.5 Å of the chosen O, and were followed wherever they relaxed to. No dispersion correction was added, which would lower a molecule's energy in the film. Its turning and rattling are treated as harmonic vibrations, which is crude in a wide void. A formation energy has the Fermi level at the same method's conduction edge, counts O from ½O₂ at rest, and has Kumagai and Oba's correction for a charge's images. A level (q/q′) is the Fermi level at which those charges' lowest forms tie. Unless they say otherwise, levels are counted from the same method's conduction edge in the perfect cell, with its atoms at rest, so a positive one is in the band. The valence edge is that cell's highest filled level, and a level under it means that the holes would rather be in the band. Two charges' forms may lie at different places, and what is calculated from both then includes the energy of that move. A site that has no such form, as one that traps nothing, has no value. Two sites that lead to one form count once. The methods share their sites, so they can agree on a difference that is only the sites' scatter. At 30 sites of ten such defects in three compositions, r²SCAN's search was repeated with up to twice the starts and other random shakes. Of their 55 forms, 51 kept their energy within 0.05 eV. The other four differed by 0.3 to 0.5 eV (20 to 35% of r²SCAN's mean gap), two each way, so a search can miss a lower form. In cells four times as large, relaxed again in r²SCAN at the lower cutoff and with no new search, 55 formation energies moved by 0.13 eV, and 39 levels by 0.12 (root mean squares; both about 9% of that gap). Those of charged added O, of two holes and of two trapped electrons moved by up to 0.5. At the same structures, 16 r²SCAN levels differed in VASP by 0.04 eV, and 47 formation energies by 0.08 (root mean squares; 3 and 6% of that gap). From each method's conduction edge, 27 two-electron levels of added O, and of N, F or Cl in an O's place, lay on average 0.60 eV higher in r²SCAN than in the RPA with G₀W₀'s edge, and 0.42 higher in HSE06 (20 and 14% of G₀W₀'s gap). DD-PBE0's and HISS's differed from the RPA's by 2 and 4% of it (root mean squares). No energy or level of this defect in an amorphous film was compared with a measurement, so those and their trends with composition are unchecked. We found no sound measured energy of a peroxide of In, Ga or Zn. In crystals, the enthalpies of making Li₂O₂, SrO₂ and BaO₂ from their metals' oxides and O₂ were compared with measured ones, at 298 K and with r²SCAN's harmonic modes. HSE06's were too high by 0.29 eV for each added O (a root mean square; 49% of their size), which misses our bar of 0.2 eV, DD-PBE0's by 49%, HISS's by 41% and r²SCAN's by 27%. HSE06's changes between metals were off by 17% of the measured changes, within our bar of 50%. HSE06's gap of amorphous InGaZnO₄ is 21% under measured ones, and DD-PBE0's and HISS's are 8 to 9% over."], "members": [{"member": "In:Ga:Zn = 1:0:1, cooled at 10 K/ps", "note": "Over 6 of 7 sites, with a standard error of about 0.18. Hops were searched at 7 sites, which lets a form settle lower.", "r²SCAN": 0.15, "HSE06": 0.22, "DD-PBE0": 0.23, "HISS": 0.25, "HSE06, relaxed": 0.2}, {"member": "In:Ga:Zn = 5:1:6, cooled at 10 K/ps", "note": "Over 7 of 7 sites, with a standard error of about 0.13. Hops were searched at 7 sites, which lets a form settle lower.", "r²SCAN": 0.32, "HSE06": 0.42, "DD-PBE0": 0.43, "HISS": 0.5}, {"member": "In:Ga:Zn = 2:1:3, cooled at 10 K/ps", "note": "Over 7 of 7 sites, with a standard error of about 0.14. Hops were searched at 7 sites, which lets a form settle lower.", "r²SCAN": -0.01, "HSE06": 0.12, "DD-PBE0": 0.13, "HISS": 0.19}, {"member": "In:Ga:Zn = 1:1:2, cooled at 30 K/ps", "note": "Over 8 of 8 sites, with a standard error of about 0.15. Hops were searched at 8 sites, which lets a form settle lower.", "r²SCAN": 0.04, "HSE06": 0.07, "DD-PBE0": 0.06, "HISS": 0.01, "HSE06, relaxed": 0.07}, {"member": "In:Ga:Zn = 0:1:1, cooled at 10 K/ps", "note": "Over 8 of 8 sites, with a standard error of about 0.17. Hops were searched at 8 sites, which lets a form settle lower.", "r²SCAN": 0.05, "HSE06": 0.06, "DD-PBE0": 0.06, "HISS": 0.06, "HSE06, relaxed": 0.07}], "agreement": {"margin": 0.25, "all methods": {"on_each_member's_sign": {"agree": 1, "disagree": 0, "too_close_to_tell": 4}, "on_each_pair's_order": {"agree": 3, "disagree": 0, "too_close_to_tell": 7}}, "HSE06 against r²SCAN": {"on_each_member's_sign": {"agree": 1, "disagree": 0, "too_close_to_tell": 4}, "on_each_pair's_order": {"agree": 3, "disagree": 0, "too_close_to_tell": 7}, "mean_difference": 0.068, "mean_absolute_difference_as_percent_of_the_mean_size": null, "mean_absolute_difference_in_changes_between_members_as_percent_of_their_mean_size": null}, "DD-PBE0 against r²SCAN": {"on_each_member's_sign": {"agree": 1, "disagree": 0, "too_close_to_tell": 4}, "on_each_pair's_order": {"agree": 3, "disagree": 0, "too_close_to_tell": 7}, "mean_difference": 0.072, "mean_absolute_difference_as_percent_of_the_mean_size": null, "mean_absolute_difference_in_changes_between_members_as_percent_of_their_mean_size": null}, "HISS against r²SCAN": {"on_each_member's_sign": {"agree": 1, "disagree": 0, "too_close_to_tell": 4}, "on_each_pair's_order": {"agree": 3, "disagree": 0, "too_close_to_tell": 7}, "mean_difference": 0.092, "mean_absolute_difference_as_percent_of_the_mean_size": null, "mean_absolute_difference_in_changes_between_members_as_percent_of_their_mean_size": null}, "HSE06, relaxed against r²SCAN": {"on_each_member's_sign": {"agree": 0, "disagree": 0, "too_close_to_tell": 3}, "on_each_pair's_order": {"agree": 0, "disagree": 0, "too_close_to_tell": 3}, "mean_difference": 0.0333, "mean_absolute_difference_as_percent_of_the_mean_size": null, "mean_absolute_difference_in_changes_between_members_as_percent_of_their_mean_size": null}}}, {"quantity": "the mean over sites of the formation energy at charge 0, in eV", "methods_and_checks": ["Plane-wave PAW DFT in our DFT code, in periodic amorphous cells of about 72 metal atoms that a learned potential quenched and r²SCAN relaxed. r²SCAN found the structures, and the hybrids are single points there. DD-PBE0 has 1/ε∞ of exact exchange, and HISS is a double range-separated hybrid. Each site is an O that was chosen beside its cell's widest void. \"HSE06, relaxed\" is no single point, but has each structure converged again in HSE06. At each charge DFT relaxed starting structures about the site. Where a first round of those gave a form of the wanted sort, with an even number of electrons, a learned potential proposed more. The lowest form of that sort was taken, which needn't be the lowest in the cell. Where hops were searched, it then settled, step by step, into any lower minimum that it reaches with its charge kept, either over less than 0.2 eV or, if that minimum is no hop away, by a way no higher than its lowest hop. The film wasn't annealed about it. The two added O stay bonded: as a molecule at 0, a superoxide at −1 and a peroxide at −2. Unlike other even forms, the molecule was relaxed with spin, as a triplet, and has to keep at least 1.4 of its spin of 2 on its own atoms. Two separate added O may lie lower, and so may the charge −4, as two oxide ions. The first starts lay within about 3.5 Å of the chosen O, and were followed wherever they relaxed to. No dispersion correction was added, which would lower a molecule's energy in the film. Its turning and rattling are treated as harmonic vibrations, which is crude in a wide void. A formation energy has the Fermi level at the same method's conduction edge, counts O from ½O₂ at rest, and has Kumagai and Oba's correction for a charge's images. A level (q/q′) is the Fermi level at which those charges' lowest forms tie. Unless they say otherwise, levels are counted from the same method's conduction edge in the perfect cell, with its atoms at rest, so a positive one is in the band. The valence edge is that cell's highest filled level, and a level under it means that the holes would rather be in the band. Two charges' forms may lie at different places, and what is calculated from both then includes the energy of that move. A site that has no such form, as one that traps nothing, has no value. Two sites that lead to one form count once. The methods share their sites, so they can agree on a difference that is only the sites' scatter. At 30 sites of ten such defects in three compositions, r²SCAN's search was repeated with up to twice the starts and other random shakes. Of their 55 forms, 51 kept their energy within 0.05 eV. The other four differed by 0.3 to 0.5 eV (20 to 35% of r²SCAN's mean gap), two each way, so a search can miss a lower form. In cells four times as large, relaxed again in r²SCAN at the lower cutoff and with no new search, 55 formation energies moved by 0.13 eV, and 39 levels by 0.12 (root mean squares; both about 9% of that gap). Those of charged added O, of two holes and of two trapped electrons moved by up to 0.5. At the same structures, 16 r²SCAN levels differed in VASP by 0.04 eV, and 47 formation energies by 0.08 (root mean squares; 3 and 6% of that gap). From each method's conduction edge, 27 two-electron levels of added O, and of N, F or Cl in an O's place, lay on average 0.60 eV higher in r²SCAN than in the RPA with G₀W₀'s edge, and 0.42 higher in HSE06 (20 and 14% of G₀W₀'s gap). DD-PBE0's and HISS's differed from the RPA's by 2 and 4% of it (root mean squares). No energy or level of this defect in an amorphous film was compared with a measurement, so those and their trends with composition are unchecked. We found no sound measured energy of a peroxide of In, Ga or Zn. In crystals, the enthalpies of making Li₂O₂, SrO₂ and BaO₂ from their metals' oxides and O₂ were compared with measured ones, at 298 K and with r²SCAN's harmonic modes. HSE06's were too high by 0.29 eV for each added O (a root mean square; 49% of their size), which misses our bar of 0.2 eV, DD-PBE0's by 49%, HISS's by 41% and r²SCAN's by 27%. HSE06's changes between metals were off by 17% of the measured changes, within our bar of 50%. HSE06's gap of amorphous InGaZnO₄ is 21% under measured ones, and DD-PBE0's and HISS's are 8 to 9% over."], "members": [{"member": "In:Ga:Zn = 1:0:1, cooled at 10 K/ps", "note": "Over 7 of 7 sites, with a standard error of about 0.14. Hops were searched at 7 sites, which lets a form settle lower.", "r²SCAN": 0.86, "HSE06": 1.47, "DD-PBE0": 1.45, "HISS": 1.44, "HSE06, relaxed": 1.42}, {"member": "In:Ga:Zn = 5:1:6, cooled at 10 K/ps", "note": "Over 6 of 7 sites, with a standard error of about 0.10. Hops were searched at 7 sites, which lets a form settle lower.", "r²SCAN": 0.7, "HSE06": 1.25, "DD-PBE0": 1.24, "HISS": 1.19, "HSE06, relaxed": 1.22}, {"member": "In:Ga:Zn = 2:1:3, cooled at 10 K/ps", "note": "Over 7 of 7 sites, with a standard error of about 0.21. Hops were searched at 7 sites, which lets a form settle lower.", "r²SCAN": 0.99, "HSE06": 1.61, "DD-PBE0": 1.6, "HISS": 1.6, "HSE06, relaxed": 1.56}, {"member": "In:Ga:Zn = 1:1:2, cooled at 30 K/ps", "note": "Over 8 of 8 sites, with a standard error of about 0.15. Hops were searched at 8 sites, which lets a form settle lower.", "r²SCAN": 0.53, "HSE06": 0.96, "DD-PBE0": 0.94, "HISS": 0.85, "HSE06, relaxed": 0.95}, {"member": "In:Ga:Zn = 0:1:1, cooled at 10 K/ps", "note": "Over 8 of 8 sites, with a standard error of about 0.10. Hops were searched at 8 sites, which lets a form settle lower.", "r²SCAN": 0.53, "HSE06": 0.98, "DD-PBE0": 0.95, "HISS": 0.89, "HSE06, relaxed": 0.97}], "agreement": {"margin": 0.3, "all methods": {"on_each_member's_sign": {"agree": 5, "disagree": 0}, "on_each_pair's_order": {"agree": 4, "disagree": 0, "too_close_to_tell": 6}}, "HSE06 against r²SCAN": {"on_each_member's_sign": {"agree": 5, "disagree": 0}, "on_each_pair's_order": {"agree": 4, "disagree": 0, "too_close_to_tell": 6}, "mean_difference": 0.532, "mean_absolute_difference_as_percent_of_the_mean_size": 73.7, "mean_absolute_difference_in_changes_between_members_as_percent_of_their_mean_size": null}, "DD-PBE0 against r²SCAN": {"on_each_member's_sign": {"agree": 5, "disagree": 0}, "on_each_pair's_order": {"agree": 4, "disagree": 0, "too_close_to_tell": 6}, "mean_difference": 0.514, "mean_absolute_difference_as_percent_of_the_mean_size": 71.2, "mean_absolute_difference_in_changes_between_members_as_percent_of_their_mean_size": null}, "HISS against r²SCAN": {"on_each_member's_sign": {"agree": 5, "disagree": 0}, "on_each_pair's_order": {"agree": 4, "disagree": 0, "too_close_to_tell": 6}, "mean_difference": 0.472, "mean_absolute_difference_as_percent_of_the_mean_size": 65.4, "mean_absolute_difference_in_changes_between_members_as_percent_of_their_mean_size": null}, "HSE06, relaxed against r²SCAN": {"on_each_member's_sign": {"agree": 5, "disagree": 0}, "on_each_pair's_order": {"agree": 4, "disagree": 0, "too_close_to_tell": 6}, "mean_difference": 0.502, "mean_absolute_difference_as_percent_of_the_mean_size": 69.5, "mean_absolute_difference_in_changes_between_members_as_percent_of_their_mean_size": null}}}, {"quantity": "the mean over sites of the formation energy at charge −1, in eV", "methods_and_checks": ["Plane-wave PAW DFT in our DFT code, in periodic amorphous cells of about 72 metal atoms that a learned potential quenched and r²SCAN relaxed. r²SCAN found the structures, and the hybrids are single points there. DD-PBE0 has 1/ε∞ of exact exchange, and HISS is a double range-separated hybrid. Each site is an O that was chosen beside its cell's widest void. \"HSE06, relaxed\" is no single point, but has each structure converged again in HSE06. At each charge DFT relaxed starting structures about the site. Where a first round of those gave a form of the wanted sort, with an even number of electrons, a learned potential proposed more. The lowest form of that sort was taken, which needn't be the lowest in the cell. Where hops were searched, it then settled, step by step, into any lower minimum that it reaches with its charge kept, either over less than 0.2 eV or, if that minimum is no hop away, by a way no higher than its lowest hop. The film wasn't annealed about it. The two added O stay bonded: as a molecule at 0, a superoxide at −1 and a peroxide at −2. Unlike other even forms, the molecule was relaxed with spin, as a triplet, and has to keep at least 1.4 of its spin of 2 on its own atoms. Two separate added O may lie lower, and so may the charge −4, as two oxide ions. The first starts lay within about 3.5 Å of the chosen O, and were followed wherever they relaxed to. No dispersion correction was added, which would lower a molecule's energy in the film. Its turning and rattling are treated as harmonic vibrations, which is crude in a wide void. A formation energy has the Fermi level at the same method's conduction edge, counts O from ½O₂ at rest, and has Kumagai and Oba's correction for a charge's images. A level (q/q′) is the Fermi level at which those charges' lowest forms tie. Unless they say otherwise, levels are counted from the same method's conduction edge in the perfect cell, with its atoms at rest, so a positive one is in the band. The valence edge is that cell's highest filled level, and a level under it means that the holes would rather be in the band. Two charges' forms may lie at different places, and what is calculated from both then includes the energy of that move. A site that has no such form, as one that traps nothing, has no value. Two sites that lead to one form count once. The methods share their sites, so they can agree on a difference that is only the sites' scatter. At 30 sites of ten such defects in three compositions, r²SCAN's search was repeated with up to twice the starts and other random shakes. Of their 55 forms, 51 kept their energy within 0.05 eV. The other four differed by 0.3 to 0.5 eV (20 to 35% of r²SCAN's mean gap), two each way, so a search can miss a lower form. In cells four times as large, relaxed again in r²SCAN at the lower cutoff and with no new search, 55 formation energies moved by 0.13 eV, and 39 levels by 0.12 (root mean squares; both about 9% of that gap). Those of charged added O, of two holes and of two trapped electrons moved by up to 0.5. At the same structures, 16 r²SCAN levels differed in VASP by 0.04 eV, and 47 formation energies by 0.08 (root mean squares; 3 and 6% of that gap). From each method's conduction edge, 27 two-electron levels of added O, and of N, F or Cl in an O's place, lay on average 0.60 eV higher in r²SCAN than in the RPA with G₀W₀'s edge, and 0.42 higher in HSE06 (20 and 14% of G₀W₀'s gap). DD-PBE0's and HISS's differed from the RPA's by 2 and 4% of it (root mean squares). No energy or level of this defect in an amorphous film was compared with a measurement, so those and their trends with composition are unchecked. We found no sound measured energy of a peroxide of In, Ga or Zn. In crystals, the enthalpies of making Li₂O₂, SrO₂ and BaO₂ from their metals' oxides and O₂ were compared with measured ones, at 298 K and with r²SCAN's harmonic modes. HSE06's were too high by 0.29 eV for each added O (a root mean square; 49% of their size), which misses our bar of 0.2 eV, DD-PBE0's by 49%, HISS's by 41% and r²SCAN's by 27%. HSE06's changes between metals were off by 17% of the measured changes, within our bar of 50%. HSE06's gap of amorphous InGaZnO₄ is 21% under measured ones, and DD-PBE0's and HISS's are 8 to 9% over."], "members": [{"member": "In:Ga:Zn = 1:0:1, cooled at 10 K/ps", "note": "Over 6 of 7 sites, with a standard error of about 0.12. Hops were searched at 7 sites, which lets a form settle lower.", "r²SCAN": 0.65, "HSE06": 0.98, "DD-PBE0": 0.66, "HISS": 0.46, "HSE06, relaxed": 0.92}, {"member": "In:Ga:Zn = 5:1:6, cooled at 10 K/ps", "note": "Over 7 of 7 sites, with a standard error of about 0.09. Hops were searched at 7 sites, which lets a form settle lower.", "r²SCAN": 0.31, "HSE06": 0.58, "DD-PBE0": 0.24, "HISS": 0.01, "HSE06, relaxed": 0.53}, {"member": "In:Ga:Zn = 2:1:3, cooled at 10 K/ps", "note": "Over 7 of 7 sites, with a standard error of about 0.13. Hops were searched at 7 sites, which lets a form settle lower.", "r²SCAN": 0.6, "HSE06": 0.89, "DD-PBE0": 0.52, "HISS": 0.35}, {"member": "In:Ga:Zn = 1:1:2, cooled at 30 K/ps", "note": "Over 8 of 8 sites, with a standard error of about 0.17. Hops were searched at 8 sites, which lets a form settle lower.", "r²SCAN": 0.14, "HSE06": 0.35, "DD-PBE0": -0.09, "HISS": -0.14, "HSE06, relaxed": 0.3}, {"member": "In:Ga:Zn = 0:1:1, cooled at 10 K/ps", "note": "Over 8 of 8 sites, with a standard error of about 0.16. Hops were searched at 8 sites, which lets a form settle lower.", "r²SCAN": -0.18, "HSE06": 0.0, "DD-PBE0": -0.56, "HISS": -0.5, "HSE06, relaxed": -0.03}], "agreement": {"margin": 0.24, "all methods": {"on_each_member's_sign": {"agree": 2, "disagree": 0, "too_close_to_tell": 3}, "on_each_pair's_order": {"agree": 8, "disagree": 0, "too_close_to_tell": 2}}, "HSE06 against r²SCAN": {"on_each_member's_sign": {"agree": 3, "disagree": 0, "too_close_to_tell": 2}, "on_each_pair's_order": {"agree": 8, "disagree": 0, "too_close_to_tell": 2}, "mean_difference": 0.256, "mean_absolute_difference_as_percent_of_the_mean_size": 68.1, "mean_absolute_difference_in_changes_between_members_as_percent_of_their_mean_size": 17.9}, "DD-PBE0 against r²SCAN": {"on_each_member's_sign": {"agree": 2, "disagree": 0, "too_close_to_tell": 3}, "on_each_pair's_order": {"agree": 8, "disagree": 0, "too_close_to_tell": 2}, "mean_difference": -0.15, "mean_absolute_difference_as_percent_of_the_mean_size": 41.0, "mean_absolute_difference_in_changes_between_members_as_percent_of_their_mean_size": 44.3}, "HISS against r²SCAN": {"on_each_member's_sign": {"agree": 2, "disagree": 0, "too_close_to_tell": 3}, "on_each_pair's_order": {"agree": 8, "disagree": 0, "too_close_to_tell": 2}, "mean_difference": -0.268, "mean_absolute_difference_as_percent_of_the_mean_size": 71.3, "mean_absolute_difference_in_changes_between_members_as_percent_of_their_mean_size": 14.6}, "HSE06, relaxed against r²SCAN": {"on_each_member's_sign": {"agree": 2, "disagree": 0, "too_close_to_tell": 2}, "on_each_pair's_order": {"agree": 5, "disagree": 0, "too_close_to_tell": 1}, "mean_difference": 0.2, "mean_absolute_difference_as_percent_of_the_mean_size": 62.5, "mean_absolute_difference_in_changes_between_members_as_percent_of_their_mean_size": 15.8}}}, {"quantity": "the mean over sites of the formation energy at charge −2, in eV", "methods_and_checks": ["Plane-wave PAW DFT in our DFT code, in periodic amorphous cells of about 72 metal atoms that a learned potential quenched and r²SCAN relaxed. r²SCAN found the structures, and the hybrids are single points there. DD-PBE0 has 1/ε∞ of exact exchange, and HISS is a double range-separated hybrid. Each site is an O that was chosen beside its cell's widest void. \"HSE06, relaxed\" is no single point, but has each structure converged again in HSE06. At each charge DFT relaxed starting structures about the site. Where a first round of those gave a form of the wanted sort, with an even number of electrons, a learned potential proposed more. The lowest form of that sort was taken, which needn't be the lowest in the cell. Where hops were searched, it then settled, step by step, into any lower minimum that it reaches with its charge kept, either over less than 0.2 eV or, if that minimum is no hop away, by a way no higher than its lowest hop. The film wasn't annealed about it. The two added O stay bonded: as a molecule at 0, a superoxide at −1 and a peroxide at −2. Unlike other even forms, the molecule was relaxed with spin, as a triplet, and has to keep at least 1.4 of its spin of 2 on its own atoms. Two separate added O may lie lower, and so may the charge −4, as two oxide ions. The first starts lay within about 3.5 Å of the chosen O, and were followed wherever they relaxed to. No dispersion correction was added, which would lower a molecule's energy in the film. Its turning and rattling are treated as harmonic vibrations, which is crude in a wide void. A formation energy has the Fermi level at the same method's conduction edge, counts O from ½O₂ at rest, and has Kumagai and Oba's correction for a charge's images. A level (q/q′) is the Fermi level at which those charges' lowest forms tie. Unless they say otherwise, levels are counted from the same method's conduction edge in the perfect cell, with its atoms at rest, so a positive one is in the band. The valence edge is that cell's highest filled level, and a level under it means that the holes would rather be in the band. Two charges' forms may lie at different places, and what is calculated from both then includes the energy of that move. A site that has no such form, as one that traps nothing, has no value. Two sites that lead to one form count once. The methods share their sites, so they can agree on a difference that is only the sites' scatter. At 30 sites of ten such defects in three compositions, r²SCAN's search was repeated with up to twice the starts and other random shakes. Of their 55 forms, 51 kept their energy within 0.05 eV. The other four differed by 0.3 to 0.5 eV (20 to 35% of r²SCAN's mean gap), two each way, so a search can miss a lower form. In cells four times as large, relaxed again in r²SCAN at the lower cutoff and with no new search, 55 formation energies moved by 0.13 eV, and 39 levels by 0.12 (root mean squares; both about 9% of that gap). Those of charged added O, of two holes and of two trapped electrons moved by up to 0.5. At the same structures, 16 r²SCAN levels differed in VASP by 0.04 eV, and 47 formation energies by 0.08 (root mean squares; 3 and 6% of that gap). From each method's conduction edge, 27 two-electron levels of added O, and of N, F or Cl in an O's place, lay on average 0.60 eV higher in r²SCAN than in the RPA with G₀W₀'s edge, and 0.42 higher in HSE06 (20 and 14% of G₀W₀'s gap). DD-PBE0's and HISS's differed from the RPA's by 2 and 4% of it (root mean squares). No energy or level of this defect in an amorphous film was compared with a measurement, so those and their trends with composition are unchecked. We found no sound measured energy of a peroxide of In, Ga or Zn. In crystals, the enthalpies of making Li₂O₂, SrO₂ and BaO₂ from their metals' oxides and O₂ were compared with measured ones, at 298 K and with r²SCAN's harmonic modes. HSE06's were too high by 0.29 eV for each added O (a root mean square; 49% of their size), which misses our bar of 0.2 eV, DD-PBE0's by 49%, HISS's by 41% and r²SCAN's by 27%. HSE06's changes between metals were off by 17% of the measured changes, within our bar of 50%. HSE06's gap of amorphous InGaZnO₄ is 21% under measured ones, and DD-PBE0's and HISS's are 8 to 9% over."], "members": [{"member": "In:Ga:Zn = 1:0:1, cooled at 10 K/ps", "note": "Over 7 of 7 sites, with a standard error of about 0.08. Hops were searched at 7 sites, which lets a form settle lower.", "r²SCAN": 0.55, "HSE06": 0.69, "DD-PBE0": 0.08, "HISS": -0.28, "HSE06, relaxed": 0.59}, {"member": "In:Ga:Zn = 5:1:6, cooled at 10 K/ps", "note": "Over 7 of 7 sites, with a standard error of about 0.10. Hops were searched at 7 sites, which lets a form settle lower.", "r²SCAN": 0.23, "HSE06": 0.32, "DD-PBE0": -0.36, "HISS": -0.7}, {"member": "In:Ga:Zn = 2:1:3, cooled at 10 K/ps", "note": "Over 7 of 7 sites, with a standard error of about 0.12. Hops were searched at 7 sites, which lets a form settle lower.", "r²SCAN": 0.21, "HSE06": 0.28, "DD-PBE0": -0.43, "HISS": -0.72, "HSE06, relaxed": 0.2}, {"member": "In:Ga:Zn = 1:1:2, cooled at 30 K/ps", "note": "Over 8 of 8 sites, with a standard error of about 0.21. Hops were searched at 8 sites, which lets a form settle lower.", "r²SCAN": -0.22, "HSE06": -0.2, "DD-PBE0": -1.06, "HISS": -1.12, "HSE06, relaxed": -0.27}, {"member": "In:Ga:Zn = 0:1:1, cooled at 10 K/ps", "note": "Over 8 of 8 sites, with a standard error of about 0.12. Hops were searched at 8 sites, which lets a form settle lower.", "r²SCAN": -0.83, "HSE06": -0.92, "DD-PBE0": -2.0, "HISS": -1.84, "HSE06, relaxed": -0.97}], "agreement": {"margin": 0.3, "all methods": {"on_each_member's_sign": {"agree": 1, "disagree": 1, "too_close_to_tell": 3}, "on_each_pair's_order": {"agree": 9, "disagree": 0, "too_close_to_tell": 1}}, "HSE06 against r²SCAN": {"on_each_member's_sign": {"agree": 2, "disagree": 0, "too_close_to_tell": 3}, "on_each_pair's_order": {"agree": 9, "disagree": 0, "too_close_to_tell": 1}, "mean_difference": 0.046, "mean_absolute_difference_as_percent_of_the_mean_size": 20.1, "mean_absolute_difference_in_changes_between_members_as_percent_of_their_mean_size": 16.5}, "DD-PBE0 against r²SCAN": {"on_each_member's_sign": {"agree": 1, "disagree": 0, "too_close_to_tell": 4}, "on_each_pair's_order": {"agree": 9, "disagree": 0, "too_close_to_tell": 1}, "mean_difference": -0.742, "mean_absolute_difference_as_percent_of_the_mean_size": 181.9, "mean_absolute_difference_in_changes_between_members_as_percent_of_their_mean_size": 51.4}, "HISS against r²SCAN": {"on_each_member's_sign": {"agree": 1, "disagree": 0, "too_close_to_tell": 4}, "on_each_pair's_order": {"agree": 9, "disagree": 0, "too_close_to_tell": 1}, "mean_difference": -0.92, "mean_absolute_difference_as_percent_of_the_mean_size": 225.5, "mean_absolute_difference_in_changes_between_members_as_percent_of_their_mean_size": 12.1}, "HSE06, relaxed against r²SCAN": {"on_each_member's_sign": {"agree": 2, "disagree": 0, "too_close_to_tell": 2}, "on_each_pair's_order": {"agree": 6, "disagree": 0}, "mean_difference": -0.04, "mean_absolute_difference_as_percent_of_the_mean_size": 13.3, "mean_absolute_difference_in_changes_between_members_as_percent_of_their_mean_size": 12.7}}}, {"quantity": "the mean over sites of the barrier of the lowest hop found at charge 0 (O₂ moves to another place), in eV", "methods_and_checks": ["Plane-wave PAW DFT in our DFT code, in periodic amorphous cells of about 72 metal atoms that a learned potential quenched and r²SCAN relaxed. r²SCAN found the structures, and the hybrids are single points there. DD-PBE0 has 1/ε∞ of exact exchange, and HISS is a double range-separated hybrid. Each site is an O that was chosen beside its cell's widest void. \"HSE06, relaxed\" is no single point, but has each structure converged again in HSE06. At each charge DFT relaxed starting structures about the site. Where a first round of those gave a form of the wanted sort, with an even number of electrons, a learned potential proposed more. The lowest form of that sort was taken, which needn't be the lowest in the cell. Where hops were searched, it then settled, step by step, into any lower minimum that it reaches with its charge kept, either over less than 0.2 eV or, if that minimum is no hop away, by a way no higher than its lowest hop. The film wasn't annealed about it. The two added O stay bonded: as a molecule at 0, a superoxide at −1 and a peroxide at −2. Unlike other even forms, the molecule was relaxed with spin, as a triplet, and has to keep at least 1.4 of its spin of 2 on its own atoms. Two separate added O may lie lower, and so may the charge −4, as two oxide ions. The first starts lay within about 3.5 Å of the chosen O, and were followed wherever they relaxed to. No dispersion correction was added, which would lower a molecule's energy in the film. Its turning and rattling are treated as harmonic vibrations, which is crude in a wide void. A hop moves the defect by over 1.5 Å, or changes which anions are bonded to each other. It keeps its charge all the way, and in r²SCAN has a barrier back of at least 0.15 eV. Ways on which the charge leaves for a band weren't aimed at, and don't count. A hop may only cross the void that it's in, and leaving that can take several times as much, so the lowest doesn't show how mobile it is. It starts beside its cell's widest void, so the barriers to leaving that are probably higher than those between narrower places. Only the triplet's moves to other voids were aimed at, and at most sites only to those in which the molecule has at least 1.6 of its spin. That shuts out narrow voids, and any where it shares its spin with the film's O. A way counts if it keeps 1.4 at every minimum, though it may have less at a saddle. Splitting, or bonding to the film's O as a singlet, may be easier. A hop's barrier is r²SCAN's highest saddle over the start, with no zero-point energy or correction for images. Where it has several, those within 0.1 eV of that one were tested too, and some lower ones, as where its prefactor is large. Its rate adds the waiting time over any of them that lengthens the wait by a quarter or more in some method. An untested one may still be the slowest. A rate is along that one way, and counts no time in any minimum but the start. A hop's end may fall further. A single hop may be undone, so these aren't the activation energies of diffusion. A hop is a site's lowest of its sort in r²SCAN, even where the defect would sooner ionise. A site has no value where none of that sort was converged, and may have none where its search suggests a lower one, so those that have one needn't be typical. Nor has it one in a method in which the hop is shallow, with a filled level at its start or a counted saddle over the conduction edge or within 0.3 eV of it. Of a site's hops that end with the same sort of bonds among anions, only the lowest counts, and none does where a lower way was left unjoined. Two sites that lead to one form and hop count once. The methods share their sites, so they can agree on a difference that is only the sites' scatter. At 14 sites of seven such defects in two compositions, r²SCAN's search was repeated with about twice the starts and paths. Two, of F and Cl in an O's place, found lower starts and hadn't ended. Of the others' 14 lowest barriers, eight stayed within 0.05 eV, and six fell, by 3 to 23%, so a lower hop is often missed. Converged again in cells four times as large, in r²SCAN at the lower cutoff, 13 barriers moved by 0.06 eV (root mean square; 4% of their mean), and one of them by about 20%. Another, which moves 26 atoms, didn't converge there. At the same structures, 94 r²SCAN barriers, none of them O₂'s, differed in VASP by 0.05 eV (root mean square; 4% of their mean), and the oxide ion's by 9%. Against the RPA at the same structures, 131 barriers of F, Cl, N₂ and the oxide ion differed by 8% in r²SCAN, 4% in HSE06, 5% in DD-PBE0 and 14% in HISS (root mean squares, over their mean of 1.3 eV). These defects' prefactors weren't tested, and nor was the harmonic approximation. We know of no measured barrier or rate that is surely this defect's, so these values are unchecked."], "members": [{"member": "In:Ga:Zn = 1:1:2, cooled at 30 K/ps", "note": "Over 6 of 8 sites, with a standard error of about 0.18. Those that have it needn't be typical. At 6 of them, in some method and with electrons at the conduction edge, the defect may sooner change its charge.", "r²SCAN": 1.67, "HSE06": 1.85, "DD-PBE0": 1.86, "HISS": 1.96, "HSE06, relaxed": 1.83}, {"member": "In:Ga:Zn = 0:1:1, cooled at 10 K/ps", "note": "Over 7 of 8 sites, with a standard error of about 0.20. At 7 of them, in some method and with electrons at the conduction edge, the defect may sooner change its charge.", "r²SCAN": 1.2, "HSE06": 1.27, "DD-PBE0": 1.27, "HISS": 1.29, "HSE06, relaxed": 1.26}], "agreement": {"margin": 0.28, "all methods": {"on_each_member's_sign": {"agree": 2, "disagree": 0}, "on_each_pair's_order": {"agree": 1, "disagree": 0}}, "HSE06 against r²SCAN": {"on_each_member's_sign": {"agree": 2, "disagree": 0}, "on_each_pair's_order": {"agree": 1, "disagree": 0}, "mean_difference": 0.125, "mean_absolute_difference_as_percent_of_the_mean_size": 8.7, "mean_absolute_difference_in_changes_between_members_as_percent_of_their_mean_size": 23.4}, "DD-PBE0 against r²SCAN": {"on_each_member's_sign": {"agree": 2, "disagree": 0}, "on_each_pair's_order": {"agree": 1, "disagree": 0}, "mean_difference": 0.13, "mean_absolute_difference_as_percent_of_the_mean_size": 9.1, "mean_absolute_difference_in_changes_between_members_as_percent_of_their_mean_size": 25.5}, "HISS against r²SCAN": {"on_each_member's_sign": {"agree": 2, "disagree": 0}, "on_each_pair's_order": {"agree": 1, "disagree": 0}, "mean_difference": 0.19, "mean_absolute_difference_as_percent_of_the_mean_size": 13.2, "mean_absolute_difference_in_changes_between_members_as_percent_of_their_mean_size": 42.6}, "HSE06, relaxed against r²SCAN": {"on_each_member's_sign": {"agree": 2, "disagree": 0}, "on_each_pair's_order": {"agree": 1, "disagree": 0}, "mean_difference": 0.11, "mean_absolute_difference_as_percent_of_the_mean_size": 7.7, "mean_absolute_difference_in_changes_between_members_as_percent_of_their_mean_size": 21.3}}}, {"quantity": "the mean over sites of log10 of the rate per second of the lowest hop found at charge 0 (O₂ moves to another place), at 400 °C", "methods_and_checks": ["Plane-wave PAW DFT in our DFT code, in periodic amorphous cells of about 72 metal atoms that a learned potential quenched and r²SCAN relaxed. r²SCAN found the structures, and the hybrids are single points there. DD-PBE0 has 1/ε∞ of exact exchange, and HISS is a double range-separated hybrid. Each site is an O that was chosen beside its cell's widest void. \"HSE06, relaxed\" is no single point, but has each structure converged again in HSE06. At each charge DFT relaxed starting structures about the site. Where a first round of those gave a form of the wanted sort, with an even number of electrons, a learned potential proposed more. The lowest form of that sort was taken, which needn't be the lowest in the cell. Where hops were searched, it then settled, step by step, into any lower minimum that it reaches with its charge kept, either over less than 0.2 eV or, if that minimum is no hop away, by a way no higher than its lowest hop. The film wasn't annealed about it. The two added O stay bonded: as a molecule at 0, a superoxide at −1 and a peroxide at −2. Unlike other even forms, the molecule was relaxed with spin, as a triplet, and has to keep at least 1.4 of its spin of 2 on its own atoms. Two separate added O may lie lower, and so may the charge −4, as two oxide ions. The first starts lay within about 3.5 Å of the chosen O, and were followed wherever they relaxed to. No dispersion correction was added, which would lower a molecule's energy in the film. Its turning and rattling are treated as harmonic vibrations, which is crude in a wide void. A hop moves the defect by over 1.5 Å, or changes which anions are bonded to each other. It keeps its charge all the way, and in r²SCAN has a barrier back of at least 0.15 eV. Ways on which the charge leaves for a band weren't aimed at, and don't count. A hop may only cross the void that it's in, and leaving that can take several times as much, so the lowest doesn't show how mobile it is. It starts beside its cell's widest void, so the barriers to leaving that are probably higher than those between narrower places. Only the triplet's moves to other voids were aimed at, and at most sites only to those in which the molecule has at least 1.6 of its spin. That shuts out narrow voids, and any where it shares its spin with the film's O. A way counts if it keeps 1.4 at every minimum, though it may have less at a saddle. Splitting, or bonding to the film's O as a singlet, may be easier. A hop's barrier is r²SCAN's highest saddle over the start, with no zero-point energy or correction for images. Where it has several, those within 0.1 eV of that one were tested too, and some lower ones, as where its prefactor is large. Its rate adds the waiting time over any of them that lengthens the wait by a quarter or more in some method. An untested one may still be the slowest. A rate is along that one way, and counts no time in any minimum but the start. A hop's end may fall further. A single hop may be undone, so these aren't the activation energies of diffusion. A hop is a site's lowest of its sort in r²SCAN, even where the defect would sooner ionise. A site has no value where none of that sort was converged, and may have none where its search suggests a lower one, so those that have one needn't be typical. Nor has it one in a method in which the hop is shallow, with a filled level at its start or a counted saddle over the conduction edge or within 0.3 eV of it. Of a site's hops that end with the same sort of bonds among anions, only the lowest counts, and none does where a lower way was left unjoined. Rates are from harmonic transition-state theory with quantum modes and no thermal expansion, times Skodje and Truhlar's tunnelling factor for a parabolic barrier. A prefactor is one saddle's rate divided by exp(−barrier/kT), so it includes the zero-point energy, which the barrier leaves out. Every method's rate has r²SCAN's prefactor, in which any other mode within 15 cm⁻¹ of zero counts as 15. Two sites that lead to one form and hop count once. The methods share their sites, so they can agree on a difference that is only the sites' scatter. At 14 sites of seven such defects in two compositions, r²SCAN's search was repeated with about twice the starts and paths. Two, of F and Cl in an O's place, found lower starts and hadn't ended. Of the others' 14 lowest barriers, eight stayed within 0.05 eV, and six fell, by 3 to 23%, so a lower hop is often missed. Converged again in cells four times as large, in r²SCAN at the lower cutoff, 13 barriers moved by 0.06 eV (root mean square; 4% of their mean), and one of them by about 20%. Another, which moves 26 atoms, didn't converge there. At the same structures, 94 r²SCAN barriers, none of them O₂'s, differed in VASP by 0.05 eV (root mean square; 4% of their mean), and the oxide ion's by 9%. Against the RPA at the same structures, 131 barriers of F, Cl, N₂ and the oxide ion differed by 8% in r²SCAN, 4% in HSE06, 5% in DD-PBE0 and 14% in HISS (root mean squares, over their mean of 1.3 eV). These defects' prefactors weren't tested, and nor was the harmonic approximation. We know of no measured barrier or rate that is surely this defect's, so these values are unchecked."], "members": [{"member": "In:Ga:Zn = 1:1:2, cooled at 30 K/ps", "note": "Over 6 of 8 sites, with a standard error of about 1.56. Those that have it needn't be typical. At 6 of them, in some method and with electrons at the conduction edge, the defect may sooner change its charge.", "r²SCAN": -0.4, "HSE06": -1.7, "DD-PBE0": -1.8, "HISS": -2.5, "HSE06, relaxed": -1.6}, {"member": "In:Ga:Zn = 0:1:1, cooled at 10 K/ps", "note": "Over 7 of 8 sites, with a standard error of about 1.47. At 7 of them, in some method and with electrons at the conduction edge, the defect may sooner change its charge.", "r²SCAN": 3.0, "HSE06": 2.6, "DD-PBE0": 2.6, "HISS": 2.4, "HSE06, relaxed": 2.6}], "agreement": {"margin": 2.21, "all methods": {"on_each_member's_sign": {"agree": 1, "disagree": 0, "too_close_to_tell": 1}, "on_each_pair's_order": {"agree": 1, "disagree": 0}}, "HSE06 against r²SCAN": {"on_each_member's_sign": {"agree": 1, "disagree": 0, "too_close_to_tell": 1}, "on_each_pair's_order": {"agree": 1, "disagree": 0}, "mean_difference": -0.85, "mean_absolute_difference_as_percent_of_the_mean_size": null, "mean_absolute_difference_in_changes_between_members_as_percent_of_their_mean_size": 26.5}, "DD-PBE0 against r²SCAN": {"on_each_member's_sign": {"agree": 1, "disagree": 0, "too_close_to_tell": 1}, "on_each_pair's_order": {"agree": 1, "disagree": 0}, "mean_difference": -0.9, "mean_absolute_difference_as_percent_of_the_mean_size": null, "mean_absolute_difference_in_changes_between_members_as_percent_of_their_mean_size": 29.4}, "HISS against r²SCAN": {"on_each_member's_sign": {"agree": 1, "disagree": 0, "too_close_to_tell": 1}, "on_each_pair's_order": {"agree": 1, "disagree": 0}, "mean_difference": -1.35, "mean_absolute_difference_as_percent_of_the_mean_size": null, "mean_absolute_difference_in_changes_between_members_as_percent_of_their_mean_size": 44.1}, "HSE06, relaxed against r²SCAN": {"on_each_member's_sign": {"agree": 1, "disagree": 0, "too_close_to_tell": 1}, "on_each_pair's_order": {"agree": 1, "disagree": 0}, "mean_difference": -0.8, "mean_absolute_difference_as_percent_of_the_mean_size": null, "mean_absolute_difference_in_changes_between_members_as_percent_of_their_mean_size": 23.5}}}]}